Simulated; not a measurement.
{"formula": "Sc2V2O7", "space_group": "P-1", "property": "magnetic ground state among collinear orders", "method": {"name": "r²SCAN+U (U = 1 eV on V)", "program": "dft", "known_error": "On oxides and halides with a U in our tests, it told rightly whether a magnet has a net moment or is an antiferromagnet in 158 of 184, missed measured ordered moments by 0.3 μB on average, and gave an order to 10 of 11 that really have none. Its competing phases and elements may have used one too. Put on one zero, their energies agreed within 0.13 meV per atom in nine of ten, but about one magnetic run in fifty ended in another state."}, "notes": ["The moments are spins alone, and a site's is that within a sphere whose radius is about 0.4 of its atom's shortest bond.", "A label such as V2 counts that element's sites, in the structure's order.", "The crystal's structure is within 0.1 Å of space group C2/m.", "A U can give moments to a compound with one d electron that really has none, as it does the metal SrVO₃, and VO₂, whose ions really pair.", "With a U, an order of the d orbitals can distort a crystal far more than it really does."], "caution": "Some of these results are doubtful; see the notes after them.", "values": {"magnetic_order": "ferromagnetic", "kind_of_order_is_decided_in_this_method": false, "net_moment_μB_per_formula_unit": 2.0, "magnetisation_T": 0.17, "site_moments_μB": {"V2": 0.74, "V1": 0.83, "O7": -0.14}, "list_of_orders": [{"order": "parallel spins", "energy_meV_per_magnetic_atom": 0}, {"order": "spins opposed in none of the V–V pairs at 3.09 Å, none at 3.50 Å, all at 4.59 Å and all at 4.67 Å", "energy_meV_per_magnetic_atom": 0.6}, {"order": "spins opposed in none of the V–V pairs at 3.09 Å, none at 3.50 Å, all at 4.59 Å and none at 4.67 Å", "energy_meV_per_magnetic_atom": 1.1}, {"order": "spins opposed in half of the V–V pairs at 3.09 Å, none at 3.50 Å, 1/4 at 4.59 Å and half at 4.67 Å", "energy_meV_per_magnetic_atom": 1.3}, {"order": "spins opposed in none of the V–V pairs at 3.09 Å, all at 3.50 Å, half at 4.59 Å and all at 4.67 Å (0.6 μB on V)", "energy_meV_per_magnetic_atom": 107}]}, "structure": {"cell": {"a": 5.447, "b": 7.076, "c": 7.827, "alpha": 86.2, "beta": 80.23, "gamma": 70.53}, "sites": [["Sc", "2i", 0.1848, 0.3424, 0.3426], ["Sc", "2i", 0.1885, 0.8442, 0.844], ["V", "2i", 0.2446, 0.8229, 0.4329], ["V", "2i", 0.2501, 0.3244, 0.9248], ["O", "2i", 0.0671, 0.0802, 0.3502], ["O", "2i", 0.0769, 0.5773, 0.8485], ["O", "2i", 0.0999, 0.6301, 0.4247], ["O", "2i", 0.1058, 0.1284, 0.9308], ["O", "2i", 0.44, 0.2981, 0.0982], ["O", "2i", 0.446, 0.8003, 0.5975], ["O", "2i", 0.4974, 0.7522, 0.2502]], "relaxed_in": "r²SCAN+U (U = 1 eV on V)", "starting_structure": "a calculated one from the Materials Project"}, "ground_state": {"method": "r²SCAN+U", "program": "dft", "energy_above_hull_meV_per_atom": 17}, "notes_on_the_results": {"notes": ["Opposed spins lay about as low or lower in the rougher runs, and that order may not have been relaxed in the structure by which parallel spins then gained, so the kind of order isn't decided.", "By their coarse meshes of k-points, the list's energies can be several meV off.", "The crystal's relaxation began in space group C2/m with 11 atoms in the primitive cell, and didn't keep that symmetry.", "Learned potentials relaxed some other structures of this formula and put them higher, and DFT didn't calculate them, so one may still be lower.", "The pairs that O bridges at over 140° are V–O–V at 3.52 Å (178°).", "This is the lowest state found from 16 collinear starts. The list's distances and energies, per V, are from rougher runs with fewer k-points, on the structure to which parallel spins first relaxed. With the two compared states relaxed and with the full k-points, the best other state (spins opposed in half of the pairs at 3.09 Å, none at 3.50 Å, 3/4 at 4.59 Å and half at 4.67 Å) lies 1.1 meV per V higher. The best other state turns over less often than the simplest orders do, as with two layers up and two down. Against parallel spins, one of the simplest lies at +131 meV per V with the full k-points, and any that had only a rougher run may lie lower. The list leaves out further states, from +1.3 up.", "Parallel spins gain 6.9 meV per V by a distortion that changes the crystal's symmetry, to which an opposed order led, and the comparison allows for that.", "The electrons with a U may settle in several states, and this is the lowest that a search found in this cell. The orbitals with a U have less symmetry than the starting structure, and the atoms were free to follow."]}}